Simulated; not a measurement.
{"formula": "Cr(NH3)2HP2O7·3H2O", "space_group": "P-1", "property": "electric field gradients and quadrupole couplings", "method": {"name": "r²SCAN+U+rVV10 (U = 1 eV on Cr)", "program": "dft", "known_error": "In our tests on 74 crystals, none a known magnet or with a U, 83 quadrupole couplings lay typically 10% from the measured ones, but small ones can be far off, and in four salts with nearly degenerate d orbitals Fe's Mössbauer splittings were mostly 1.6 to 3 times too large."}, "notes": ["The gradients are for atoms at rest. Vzz is the tensor's principal value of largest size. A coupling is the size of eQVzz/h, for the isotope's tabulated quadrupole moment Q (Stone, IAEA, INDC(NDS)-0833, 2021). A site's number counts its element's sites in the structure's order.", "The gradients are those of the magnetic state, whose order, uneven filling of the orbitals or slight distortion can give a site a gradient or an asymmetry that the structure's symmetry forbids. Where it makes a site's atoms differ, the largest is given. An NQR line leaves out the hyperfine field of that order, which would split it.", "Our tests had no ²H, and no ¹⁴N in a molecule. Where water or a CH₃, NH₃ or NH₄ group turns, a measured coupling is an average, and can be far smaller.", "The remaining notes are on the crystal's structure and ground state.", "In our tests on oxides, the gap in r²SCAN with a U missed measured ones by 0.5 eV on average, and was about as often too wide as too narrow.", "r²SCAN+U+rVV10 can choose the wrong magnetic order, or give one to a crystal that really has none."], "caution": "Some of these results are doubtful; see the notes after them.", "values": {"sites": {"N1": {"Vzz_1e21_V_per_m2": -4.74, "asymmetry": 0.14, "Vzz_axis": "at 68° to the line to its nearest atom, an H", "isotope": "14N", "quadrupole_coupling_size_MHz": 2.34, "highest_NQR_line_MHz": 1.84}, "N2": {"Vzz_1e21_V_per_m2": -4.65, "asymmetry": 0.24, "Vzz_axis": "at 73° to the line to its nearest atom, an H", "isotope": "14N", "quadrupole_coupling_size_MHz": 2.3, "highest_NQR_line_MHz": 1.86}, "H1": {"Vzz_1e21_V_per_m2": 3.08, "asymmetry": 0.08, "isotope": "2H", "quadrupole_coupling_size_MHz": 0.213, "highest_NQR_line_MHz": 0.164}, "H2": {"Vzz_1e21_V_per_m2": 3.09, "asymmetry": 0.11, "isotope": "2H", "quadrupole_coupling_size_MHz": 0.214, "highest_NQR_line_MHz": 0.166}, "H3": {"Vzz_1e21_V_per_m2": 3.51, "asymmetry": 0.12, "isotope": "2H", "quadrupole_coupling_size_MHz": 0.243, "highest_NQR_line_MHz": 0.189}, "H4": {"Vzz_1e21_V_per_m2": 2.17, "asymmetry": 0.19, "isotope": "2H", "quadrupole_coupling_size_MHz": 0.15, "highest_NQR_line_MHz": 0.12}, "H5": {"Vzz_1e21_V_per_m2": 3.47, "asymmetry": 0.06, "isotope": "2H", "quadrupole_coupling_size_MHz": 0.24, "highest_NQR_line_MHz": 0.183}, "H6": {"Vzz_1e21_V_per_m2": 3.32, "asymmetry": 0.07, "isotope": "2H", "quadrupole_coupling_size_MHz": 0.23, "highest_NQR_line_MHz": 0.176}, "H7": {"Vzz_1e21_V_per_m2": 3.64, "asymmetry": 0.11, "isotope": "2H", "quadrupole_coupling_size_MHz": 0.252, "highest_NQR_line_MHz": 0.196}, "H8": {"Vzz_1e21_V_per_m2": 1.09, "asymmetry": 0.21, "isotope": "2H", "quadrupole_coupling_size_MHz": 0.075, "highest_NQR_line_MHz": 0.061}, "H9": {"Vzz_1e21_V_per_m2": 3.36, "asymmetry": 0.06, "isotope": "2H", "quadrupole_coupling_size_MHz": 0.232, "highest_NQR_line_MHz": 0.178}, "H10": {"Vzz_1e21_V_per_m2": 3.12, "asymmetry": 0.12, "isotope": "2H", "quadrupole_coupling_size_MHz": 0.216, "highest_NQR_line_MHz": 0.168}, "H11": {"Vzz_1e21_V_per_m2": 3.6, "asymmetry": 0.07, "isotope": "2H", "quadrupole_coupling_size_MHz": 0.249, "highest_NQR_line_MHz": 0.191}, "H12": {"Vzz_1e21_V_per_m2": 3.06, "asymmetry": 0.07, "isotope": "2H", "quadrupole_coupling_size_MHz": 0.212, "highest_NQR_line_MHz": 0.162}, "H13": {"Vzz_1e21_V_per_m2": 2.74, "asymmetry": 0.12, "isotope": "2H", "quadrupole_coupling_size_MHz": 0.19, "highest_NQR_line_MHz": 0.148}, "Cr": {"Vzz_1e21_V_per_m2": -2.65, "asymmetry": 0.83, "isotope": "53Cr", "quadrupole_coupling_size_MHz": 9.61, "highest_NQR_line_MHz": 5.33}, "P1": {"Vzz_1e21_V_per_m2": 4.45, "asymmetry": 0.73}, "P2": {"Vzz_1e21_V_per_m2": 6.93, "asymmetry": 0.3}, "O1": {"Vzz_1e21_V_per_m2": -11.2, "asymmetry": 0.66, "isotope": "17O", "quadrupole_coupling_size_MHz": 6.94, "highest_NQR_line_MHz": 1.94}, "O2": {"Vzz_1e21_V_per_m2": 9.21, "asymmetry": 0.46, "isotope": "17O", "quadrupole_coupling_size_MHz": 5.7, "highest_NQR_line_MHz": 1.65}, "O3": {"Vzz_1e21_V_per_m2": 7.83, "asymmetry": 0.14, "isotope": "17O", "quadrupole_coupling_size_MHz": 4.85, "highest_NQR_line_MHz": 1.45}, "O4": {"Vzz_1e21_V_per_m2": 10.1, "asymmetry": 0.74, "isotope": "17O", "quadrupole_coupling_size_MHz": 6.28, "highest_NQR_line_MHz": 1.73}, "O5": {"Vzz_1e21_V_per_m2": 8.68, "asymmetry": 0.53, "isotope": "17O", "quadrupole_coupling_size_MHz": 5.38, "highest_NQR_line_MHz": 1.54}, "O6": {"Vzz_1e21_V_per_m2": -13.8, "asymmetry": 0.78, "isotope": "17O", "quadrupole_coupling_size_MHz": 8.55, "highest_NQR_line_MHz": 2.34}, "O7": {"Vzz_1e21_V_per_m2": 8.43, "asymmetry": 0.3, "isotope": "17O", "quadrupole_coupling_size_MHz": 5.22, "highest_NQR_line_MHz": 1.54}, "O8": {"Vzz_1e21_V_per_m2": -12.4, "asymmetry": 0.67, "isotope": "17O", "quadrupole_coupling_size_MHz": 7.65, "highest_NQR_line_MHz": 2.14}, "O9": {"Vzz_1e21_V_per_m2": 12.5, "asymmetry": 0.53, "isotope": "17O", "quadrupole_coupling_size_MHz": 7.75, "highest_NQR_line_MHz": 2.21}, "O10": {"Vzz_1e21_V_per_m2": 8.86, "asymmetry": 0.5, "isotope": "17O", "quadrupole_coupling_size_MHz": 5.49, "highest_NQR_line_MHz": 1.58}}}, "structure": {"cell": {"a": 6.865, "b": 8.098, "c": 9.52, "alpha": 104.48, "beta": 100.36, "gamma": 101.82}, "sites": [["N", "2i", 0.1626, 0.4292, 0.3898], ["N", "2i", 0.3126, 0.2124, -0.0054], ["H", "2i", 0.0437, 0.3414, 0.4051], ["H", "2i", 0.0456, 0.6918, 0.0237], ["H", "2i", 0.1079, 0.2937, 0.7192], ["H", "2i", 0.1381, 0.729, 0.888], ["H", "2i", 0.1178, 0.5415, 0.3893], ["H", "2i", 0.2079, 0.0964, 0.9324], ["H", "2i", 0.2078, 0.211, 0.5931], ["H", "2i", 0.2217, 0.9286, 0.5041], ["H", "2i", 0.2795, 0.4648, 0.4833], ["H", "2i", 0.297, 0.646, 0.2021], ["H", "2i", 0.3204, 0.2959, 0.9308], ["H", "2i", 0.4513, 0.1826, 0.0134], ["H", "2i", 0.4749, 0.3878, 0.7597], ["Cr", "2i", 0.2462, 0.3197, 0.1964], ["P", "2i", 0.2189, 0.9646, 0.278], ["P", "2i", 0.3805, 0.8257, 0.7109], ["O", "2i", 0.0172, 0.6564, 0.9133], ["O", "2i", 0.1219, 0.0769, 0.1961], ["O", "2i", 0.1193, 0.7683, 0.2133], ["O", "2i", 0.2223, 0.0285, 0.4464], ["O", "2i", 0.212, 0.8048, 0.5757], ["O", "2i", 0.2289, 0.3142, 0.6787], ["O", "2i", 0.3148, 0.845, 0.8549], ["O", "2i", 0.3786, 0.5589, 0.1846], ["O", "2i", 0.4517, 0.9874, 0.2652], ["O", "2i", 0.5033, 0.3168, 0.3221]], "relaxed_in": "r²SCAN+U+rVV10 (U = 1 eV on Cr)", "starting_structure": "a calculated one from the Materials Project"}, "ground_state": {"method": "r²SCAN+U+rVV10", "program": "dft", "energy_above_hull_meV_per_atom": 25, "magnetic_order": "antiferromagnetic", "kind_of_order_is_decided_in_this_method": false}, "notes_on_the_results": {"notes": ["By Löwdin's projections, N1's p orbital along the axis of Vzz holds 1.63 electrons, and the two across it 1.36 each on average; N2's p orbital along the axis of Vzz holds 1.63 electrons, and the two across it 1.36 each on average. These counts move charge from anions to cations, so they compare only between sites with like neighbours, and to about 0.03 electron. In our tests such counts followed large changes of a gradient, but not always those of about 10%.", "Where the asymmetry is near 1, Vzz's sign and axis say little.", "The remaining notes are on the crystal's structure and ground state.", "The magnetic order is undecided, since the lowest states are too close to rank with confidence.", "The gap depends on the order: in r²SCAN+U+rVV10 and on the same k-points, another state, with a net moment of 3.0 μB per formula unit, has a gap that is 0.07 eV narrower."]}, "run_times": {"this_property": ["r²SCAN+U+rVV10 single point with electric field gradients (56 atoms, 96 k-points, spin-polarised): 1.8 min on 16 vCPUs (AMD EPYC).", "r²SCAN+U+rVV10 single point (56 atoms, 96 k-points, spin-polarised): 1.8 min on 16 vCPUs (AMD EPYC).", "Together these used 57 vCPU-minutes."]}}